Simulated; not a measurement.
{"formula": "TaMn2Fe5", "space_group": "I4/mmm", "property": "magnetic moments under pressure", "method": {"name": "r²SCAN, from cells of slightly less and more volume with the shape and atoms relaxed, at 0 K", "program": "dft", "known_error": "In our tests of r²SCAN on three strongly magnetic metals, the net moment's fall with pressure was within 12% of the measured one in two of them, but three times too small in YFe₂, and in 29 crystals whose d ln m/d ln V was 1 or more, another meta-GGA found no magnetic order in half, and typically differed by a factor of two in the rest."}, "notes": ["The values leave out spin–orbit coupling.", "The remaining notes are on the crystal's structure and ground state.", "r²SCAN puts the magnetic metals Cr, Fe and Co too low in energy beside many of their compounds, so one that has been made can seem unstable, most of all where that element is among its competing phases.", "r²SCAN can give a metal moments that are too large, or that the real one lacks, and can choose the wrong order."], "caution": "Some of these results are doubtful; see the notes after them.", "structure": {"cell": {"a": 3.551, "c": 16.446}, "sites": [["Ta", "2a", 0, 0, 0], ["Mn", "4e", 0, 0, 0.2532], ["Fe", "2b", 0, 0, 0.5], ["Fe", "8g", 0, 0.5, 0.1264]], "relaxed_in": "r²SCAN", "starting_structure": "a calculated one from the Alexandria database"}, "values": {"log_moment_slope_with_log_volume": 0.84, "hydrostatic_bulk_modulus_GPa": 147}, "ground_state": {"method": "r²SCAN", "program": "dft", "energy_above_hull_meV_per_atom": 147, "magnetic_order": "antiferromagnetic"}, "notes_on_the_results": {"notes": ["With 2% less and more volume (steps of 0.02 in ln V), and the shape and atoms relaxed, in the same magnetic order, the pressure changes by +3.05 and −2.81 GPa, which is a bulk modulus of 147 GPa. Each 1% of volume changes a by 0.31% and c by 0.38%.", "The integral of the spin density's size, which is 2.69 μB per atom, changes by −1.71% when squeezed and by +1.64% when stretched, so d ln m/d ln V is 0.84.", "In this method a strain lowers the structure's energy, so it is mechanically unstable, and these results are for it with its symmetry kept."]}, "run_times": {"this_property": ["r²SCAN relaxation in a fixed cell, 7 runs (16 atoms, 392 k-points, spin-polarised): from 22 s (1 step) to 48 s (3 steps) on 16 vCPUs (Intel Xeon), summing to 3.8 min."]}}